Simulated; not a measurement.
{"formula": "YS", "space_group": "Fm-3m", "property": "relaxed structure and ground state", "method": {"name": "r²SCANh", "program": "dft", "in_general": "The crystal is relaxed with density functional theory in a plane-wave PAW code, using r²SCANh, a hybrid of r²SCAN with a tenth of exact exchange, with spin. DFT starts from a learned potential's guess (PET-MAD or PET-OMat) where that lies near the starting structure, and from the starting structure too where the guess goes far. A few collinear magnetic orders are tried wherever a moment survives, and the relaxation keeps the starting symmetry unless such an order lowers it. All this is at 0 K, for perfectly ordered crystals, without zero-point energy, spin–orbit coupling, a Hubbard U or long-range dispersion forces. Here r²SCAN relaxes each crystal first and searches its magnetic orders. r²SCANh then relaxes it again on a coarser k-mesh, and its energy is corrected to the usual mesh by the change that r²SCAN shows between the two. That leaves an error of about 2 meV per atom in an insulator, and up to 20 in a metal. Where both functionals give a crystal no moments and a gap of over 0.15 eV, and r²SCAN shows that the coarser mesh displaces its structure, that is corrected in the same way."}, "notes": ["r²SCANh began from r²SCAN's result, and ran on a coarser k-mesh. Its energy is corrected to the usual mesh by the change that r²SCAN shows between the two, which in a metal leaves it uncertain by 5 to 20 meV per atom."], "values": {"volume_Å3_per_atom": 21.01, "density_g_per_cm3": 4.78, "formation_energy_eV_per_atom": -2.272, "band_gap_eV": 0.0, "magnetic_order": "none"}, "structure": {"cell": {"a": 5.518}, "sites": [["Y", "4a", 0, 0, 0], ["S", "4b", 0.5, 0.5, 0.5]], "relaxed_in": "r²SCANh", "starting_structure": "a measured one from the Crystallography Open Database", "before_relaxation": {"space_group": "Fm-3m", "cell": {"a": 5.487}, "sites": [["Y", "4a", 0, 0, 0], ["S", "4b", 0.5, 0.5, 0.5]]}}, "measured": ["Measured at an unlisted temperature: a = 5.487 Å (High Temperature Science 2, 398, 1970; COD 1539528). The relaxed volume is 1.7% larger."], "notes_on_the_results": {"notes": ["Relaxed YS: space group Fm-3m, 2 atoms in the primitive cell, 21.01 Å³ per atom, 4.78 g/cm³", "Neighbours: Y has 6 S at 2.76 Å [YS₆ octahedron]. S has 6 Y at 2.76 Å. The shortest Y–Y distance is 3.90 Å.", "Formation energy: −2.272 eV per atom, from hcp Y (space group P6_3/mmc, ferromagnetic in the lowest state that our search found in r²SCANh, unlike the real metal; the moments lower it by about 75 meV per atom) and orthorhombic S₈ (space group Fddd).", "Magnetism: no moments. No lower state with moments came from a search in r²SCAN. r²SCANh wasn't started with opposed spins, with which it often opens a gap in a salt whose d levels are partly filled. So such a state may lie lower.", "r²SCAN had relaxed the crystal to 21.09 Å³ per atom.", "Band gap (r²SCANh): none, so it is a metal."]}, "run_times": {"this_calculation": ["r²SCAN single point, 6 runs (2 atoms): from 1 s (1,024 k-points) to 6 s (11×11×11 k-mesh, spin-polarised, light settings) on 4 vCPUs, summing to 18 s.", "r²SCAN relaxation, 2 runs (2 atoms, 4 steps): 6 s (13×13×13 k-mesh) and 10 s (17×17×17 k-mesh) on 4 vCPUs (Intel Xeon).", "r²SCAN+U single point, 9 runs: from 1 s (2 atoms, 11×11×11 k-mesh, light settings) to 13 s (4 atoms, 864 k-points, spin-polarised, light settings) on 4 vCPUs (AMD EPYC), summing to 39 s.", "r²SCANh relaxation (2 atoms, 1,024 k-points, 4 steps): 77 s on 16 vCPUs (Intel Xeon).", "Together these used 25 vCPU-minutes."]}}